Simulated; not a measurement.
{"formula": "Sr3Rh3P2", "space_group": "Pnma", "property": "orbital make-up of the electronic states", "method": {"name": "r²SCAN, with Löwdin's projections of the states", "program": "our DFT code", "known_error": "In our tests on 61 crystals, our DFT code and VASP agreed within 0.05 eV on a centre and 1 point on a share nine times in ten, but another choice of orbitals often changes a share by 10 to 60% of itself, and typically moves a centre by 0.1 eV, or by 0.3 for an early metal's d and 0.7 for a metal's p."}, "notes": ["Our DFT code projects the states on free atoms' orbitals, made orthogonal by Löwdin's method, and our own script averages over energy, so counts and shares are approximate.", "A shell's centre is the mean energy of the middle 80% of its filled states, over all its element's atoms, and its marks are the means around their 10% and 90% points. Its count includes its share of the bonds, so a formally empty shell has one too.", "Energies are from the Fermi level, and states are counted down to −12 eV, or −17 for P 3p. A shell may have gaps between its marks, so its centre is a mean and needn't be a level. Weight in a distant band can pull a mark far out, and the centre too.", "Densities of states are of both spins, and are converged to about 5%, except beside narrow peaks and in dips. Those at the Fermi level are averaged over about 0.1 eV, so beside a steep edge they take in its tail.", "The rest of the states lies in shells that aren't named, such as most elements' outer s, or in no orbital, as between the atoms. Most metals' empty p shells aren't projected on, so their neighbours' counts and shares take in part of that weight.", "The empty d shell of Sr is projected on for the shares, and not for the counts.", "The d shell of Sr is wide enough to take in part of the neighbours' states, so its weight at the Fermi level can be too high."], "structure": {"cell": {"a": 7.812, "b": 14.716, "c": 5.888}, "sites": [["Sr", "4c", 0.1658, 0.25, 0.0917], ["Sr", "8d", 0.0189, 0.1091, 0.6298], ["Rh", "4c", 0.322, 0.25, 0.517], ["Rh", "8d", 0.1439, 0.0379, 0.1135], ["P", "8d", 0.1413, 0.5929, 0.8748]], "relaxed_in": "r²SCAN", "starting_structure": "a calculated one from the Alexandria database"}, "values": {"filled_shells": {"Rh 4d": {"electrons_per_atom": 8.7, "centre_eV": -2.43, "lower_mark_eV": -4.7, "upper_mark_eV": -1.2}, "P 3p": {"electrons_per_atom": 3.9, "centre_eV": -4.07, "lower_mark_eV": -5.5, "upper_mark_eV": -1.0}}, "states_at_the_fermi_level_per_eV_per_atom": 0.35, "mean_states_per_eV_per_atom_in_ranges_from_the_fermi_level": {"−1.5 to 0 eV": 0.52, "−0.3 to 0 eV": 0.26, "0 to 0.3 eV": 0.44, "0 to 1.5 eV": 0.46}, "shares_at_the_fermi_level_percent": {"Rh 4d": 36, "Sr 4d": 30, "P 3p": 16, "the rest": 18}, "states_at_the_fermi_level_per_eV_per_atom_of_its_element": {"Sr 4d": 0.28, "Rh 4d": 0.34, "P 3p": 0.22}}, "ground_state": {"method": "r²SCAN", "program": "our DFT code", "energy_above_hull_meV_per_atom": 42, "magnetic_order": "none"}, "notes_on_the_results": {"notes": ["Within 1.5 eV of the Fermi level the density of states, per eV and atom and averaged over about 0.1 eV, is highest (1.07) at the lower end of that range. Within 1.5 eV of the Fermi level it is lowest (0.22) at −0.25 eV."]}, "run_times": {"this_property": ["Our DFT code, r²SCAN single point with density of states, 2 runs (32 atoms, 90 k-points, 495-point k-mesh for the density of states): 3.5 to 4.3 min each on 16 vCPUs (Intel Xeon).", "Of these, the runs added for the analysis of the shells (methods run: r²SCAN) used 70 vCPU-minutes.", "Of these, the runs added for the analysis of the Fermi level (methods run: r²SCAN) used 55 vCPU-minutes.", "A calculation may also rest on runs that weren't added for it."]}}